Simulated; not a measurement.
{"material": "amorphous In₇₃Al₁₃Sn₈Ga₆ oxide", "nominal_atomic_percent": {"Al": 5.12, "Ga": 2.36, "In": 28.74, "O": 60.63, "Sn": 3.15}, "how_its_cells_were_made": "The learned potential PET-MAD-S 1.6 cooled 6 melts of about 100 atoms (starting temperature 2900 to 3600 K) at 64 to 79 K/ps, with its pressure corrected to DFT's, to 45% of their starting temperature, and then to 300 K in a few ps. VASP, in r²SCAN+rVV10 without spin, then relaxed each glass's atoms and volume at 0 K. Springs kept the hot anions from pairing. So fast a quench leaves more disorder than a real glass has, and the composition may really crystallise or unmix.", "cell": "Number 5 of 6. One cell's values scatter about the glass's.", "atoms_in_the_cell": {"Al": 5, "Ga": 2, "In": 29, "O": 62, "Sn": 4}, "structure": {"method": "A learned potential's quench, last relaxed in r²SCAN+rVV10 by our DFT code.", "cubic_cell_side_angstrom": 10.975, "positions_angstrom": {"Al": [[8.73, 6.44, 7.22], [1.8, 2.17, 7.9], [4.56, 3.75, 1.91], [0.46, 7.82, 2.99], [4.97, 8.82, 4.8]], "Ga": [[2.83, 0.74, 10.6], [6.62, 1.25, 8.57]], "In": [[4.72, 2.39, 6.03], [7.18, 2.81, 3.55], [5.89, 5.63, 5.44], [4.76, 7.44, 2.26], [9.93, 0.35, 7.77], [7.72, 0.87, 0.51], [5.77, 6.76, 9.22], [10.68, 5.96, 0.2], [4.73, 0.47, 2.7], [0.7, 8.26, 8.1], [7.4, 5.69, 1.15], [8.26, 8.75, 2.34], [0.85, 3.91, 5.6], [9.23, 5.8, 4.0], [10.82, 10.58, 0.32], [8.6, 8.59, 10.09], [2.21, 4.17, 10.45], [9.97, 0.94, 3.84], [8.42, 3.38, 6.45], [1.9, 5.23, 2.61], [10.06, 2.85, 1.31], [9.78, 9.02, 5.39], [6.8, 9.22, 7.6], [9.66, 3.34, 9.29], [7.21, 0.06, 5.31], [3.4, 5.33, 7.33], [3.76, 10.32, 7.74], [2.0, 8.19, 0.35], [1.86, 10.67, 5.43]], "O": [[4.54, 7.08, 4.58], [4.02, 3.35, 0.29], [8.8, 4.81, 7.96], [10.14, 9.78, 9.2], [1.08, 3.41, 1.39], [6.58, 8.03, 10.73], [0.2, 0.86, 2.06], [5.69, 2.47, 2.2], [7.11, 10.48, 9.47], [4.84, 9.39, 3.19], [5.3, 6.3, 7.3], [5.17, 5.39, 1.92], [2.86, 0.73, 3.96], [0.34, 4.55, 9.69], [5.82, 0.24, 7.16], [4.96, 8.77, 8.65], [10.92, 6.06, 2.49], [10.78, 10.94, 5.58], [2.21, 2.14, 9.6], [3.54, 9.29, 5.72], [1.74, 10.24, 10.53], [1.99, 5.96, 0.62], [6.66, 2.16, 10.24], [8.82, 10.01, 0.78], [3.16, 3.57, 2.96], [2.41, 7.38, 2.94], [0.95, 8.64, 4.63], [0.56, 2.48, 4.12], [9.68, 7.83, 3.67], [10.13, 7.51, 6.86], [6.88, 7.3, 2.56], [9.89, 4.44, 5.4], [1.64, 5.58, 4.7], [6.64, 3.67, 5.42], [4.04, 8.41, 0.5], [3.89, 5.05, 9.32], [8.06, 4.59, 2.84], [1.65, 10.01, 7.52], [8.59, 10.22, 3.86], [8.56, 1.77, 2.28], [7.89, 6.33, 5.65], [9.71, 1.53, 10.61], [9.12, 4.36, 0.24], [6.06, 10.73, 1.16], [5.46, 2.75, 8.03], [0.55, 7.51, 9.96], [6.54, 5.15, 10.26], [2.97, 1.24, 6.86], [7.8, 7.49, 8.36], [8.35, 1.9, 8.01], [4.13, 4.34, 5.64], [5.66, 1.19, 4.52], [8.54, 10.12, 6.77], [4.31, 0.16, 9.67], [1.95, 3.8, 7.3], [8.97, 7.14, 0.6], [6.48, 9.03, 5.56], [3.14, 1.01, 1.38], [8.47, 1.78, 5.05], [0.05, 2.07, 7.73], [2.24, 7.06, 7.04], [0.42, 8.84, 1.58]], "Sn": [[1.89, 1.95, 2.67], [2.49, 7.38, 5.07], [5.41, 9.66, 10.56], [5.34, 3.64, 9.82]]}}, "density": {"method": "The volume that VASP's r²SCAN+rVV10 gave after the learned potential's quench.", "known_error": "It was 4% from the measured density (root mean square) in 45 oxide glasses and dense films.", "g_per_cm3": 6.37}, "thermal_conductivity": {"method": "Calculated by the harmonic theory of Allen and Feldman, in r²SCAN+rVV10 without spin, by our plane-wave PAW DFT code. That relaxed the cell's atoms again at its volume, to 0.003 eV/Å, and found its force constants by perturbation theory, at 500 eV and Γ. They were interpolated to 4×4×4 wavevectors, with the long-ranged forces of the Born charges. A mode's diffusivity sums its couplings to the others by the heat flux, and we gave that sum's delta function a Gaussian's standard deviation of 1 meV, which is four spacings of the lower half of the modes. The modes have Bose–Einstein statistics, and the structure is frozen at every temperature. Anharmonicity, the long free paths of sound waves, any electrons' heat and a film's interfaces are left out.", "known_error": "It usually reads low, and it failed its check on films. For about 55 bulk oxide glasses at room temperature, it gave a median 0.8 of the measured value, and 0.65 to 1.1 for eight in ten. About a quarter of those were measured as diffusivities, which we multiplied by our own heat capacities. For 19 oxide and nitride films the median was 0.8 too, but that range was 0.5 to 1.6, and it predicted the changes between one laboratory's films no better than assuming none. In–Zn and In–Ga–Zn oxides read 0.45 to 0.75, and no oxide of Hf or Zr could be checked. Other temperatures are nearly unchecked, and the cold values can be much lower still, as Si₃N₄'s was at 100 K.", "at_300_k_w_per_m_k": 0.749, "along_x_y_and_z_at_300_k_w_per_m_k": [0.752, 0.769, 0.727], "by_temperature_w_per_m_k": {"100 K": 0.419, "150 K": 0.552, "200 K": 0.644, "250 K": 0.706, "300 K": 0.749, "400 K": 0.801, "500 K": 0.829, "600 K": 0.845}}, "dielectric_response": {"method": "Perturbation theory in r²SCAN+rVV10 by our DFT code, on a shifted 2×2×2 mesh, with the ions' part from the harmonic modes at Γ. One soft mode can dominate that part in a cell.", "known_error": "These weren't themselves checked against measurements. In 356 oxide cells both constants were a median 2% above those of a method in VASP, whose static constant erred by about 25% against measured oxides. That one was 1.6 to 1.8 times too high for five of nine films with much La or Zr, and only 0.4 to 0.6 of the four highest measured constants, those of Nb₂O₅, SrTa₂O₆, LaLuO₃ and a bismuth borate.", "electronic_dielectric_constant": 4.17, "static_dielectric_constant": 13.9, "mean_born_charges_e": {"Al": 2.73, "Ga": 2.94, "In": 3.27, "O": -2.09, "Sn": 3.89}}, "run_times": ["r²SCAN+rVV10 relaxation, perturbation theory with a field and Allen–Feldman sums in our DFT code (102 atoms): 709 s on 16 vCPUs (AMD EPYC)."]}